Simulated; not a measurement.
{"formula": "Li3Sm2DySe6", "space_group": "C2/m", "property": "relaxed structure and formation energy", "method": {"name": "r²SCAN", "program": "our DFT code", "known_error": "On compounds of trivalent lanthanides with 4f in the core in our tests, it missed measured volumes by 1.5% and five formation enthalpies by 0.1 eV per atom on average. Its competing phases and elements may have used any of our builds. Put on one zero, their energies agreed within 0.13 meV per atom in nine of ten, but about one magnetic run in fifty ended in another state."}, "notes": ["A learned potential took the relaxation's first steps, and DFT finished it. No distortion of lower symmetry was looked for, except any that an order of spins or orbitals brings, so the crystal may be unstable against one.", "The hull is built from a list of measured and predicted phases of these elements, in the same method. Most of those were relaxed by a learned potential and then loosely by DFT, which in a few left the potential's cell as it was.", "A label such as Li1 counts that element's sites, in the structure's order.", "The formation energy is relative to bcc Li, rhombohedral Sm, hcp Dy (taken without spin, though weak 5d moments would lower that metal by about 20 meV per atom in r²SCAN with 4f frozen) and trigonal Se.", "Our list of phases has no other structure of this formula, so none was compared.", "Sm and Dy are calculated as trivalent, with their 4f electrons held in the core, so those moments and levels are left out. Their PAW files are pslibrary's, regenerated with an added f projector that was set by agreement with VASP.", "Holding 4f in the core leaves false steps in formation energy from one lanthanide to the next. The energy above the hull mostly cancels these steps. A frozen 4f shell overstates the lanthanides' contraction. In our r²SCAN tests against measured cells, insulators' volumes were typically 2% too large with Pr or Nd and 1 to 2% too small with Dy to Tm, against 0.5% too large with Y, La or Lu. Sm's empty 4f level may really lie below the conduction band, and narrow the gap.", "The gap in r²SCAN is typically 20 to 30% too narrow, by our tests."], "structure": {"cell": {"a": 7.125, "b": 12.343, "c": 6.926, "beta": 110.03}, "sites": [["Li", "2a", 0, 0, 0], ["Li", "4g", 0, 0.3355, 0], ["Sm", "4h", 0, 0.1669, 0.5], ["Dy", "2d", 0, 0.5, 0.5], ["Se", "4i", 0.2563, 0, 0.7532], ["Se", "8j", 0.2487, 0.336, 0.7543]], "relaxed_in": "r²SCAN", "before_relaxation": {"source": "a calculated one from the Alexandria database", "space_group": "C2/m", "cell": {"a": 7.149, "b": 12.383, "c": 6.935, "beta": 110.1}, "sites": [["Li", "2a", 0, 0, 0], ["Li", "4g", 0, 0.3345, 0], ["Sm", "4h", 0, 0.1668, 0.5], ["Dy", "2d", 0, 0.5, 0.5], ["Se", "4i", 0.2569, 0, 0.7552], ["Se", "8j", 0.2495, 0.3359, 0.7563]]}}, "values": {"formation_energy_eV_per_atom": -1.948, "energy_above_hull_meV_per_atom": 1, "band_gap_eV": 1.85, "gap_is_direct": false, "least_direct_gap_eV": 2.37, "density_g_per_cm3": 5.56, "volume_Å3_per_atom": 23.85, "magnetic_order_without_4f_moments": "none", "dimensions_of_bonding": 3, "is_polar": false, "nearest_neighbours_Å": {"Li–Se": 2.83, "Dy–Se": 2.86, "Sm–Se": 2.91}, "neighbours": {"Li1": "6 Se (4 at 2.85 and 2 at 2.90 Å) [LiSe₆ octahedron]", "Li2": "6 Se (2 at 2.83, 2 at 2.85 and 2 at 2.91 Å) [LiSe₆ octahedron]", "Sm": "6 Se at 2.91 Å [SmSe₆ octahedron]", "Dy": "6 Se at 2.86 Å [DySe₆ octahedron]", "Se1": "3 Li (2 at 2.83 and 1 at 2.90 Å), 1 Dy at 2.86 Å and 2 Sm at 2.91 Å", "Se2": "3 Li (2 at 2.85 and 1 at 2.91 Å), 1 Dy at 2.86 Å and 2 Sm at 2.91 Å"}, "lowest_mixture_of_other_formulas": [{"formula": "LiSmSe2", "space_group": "R-3m", "share_of_atoms": 0.667, "formation_energy_eV_per_atom": -1.942, "structure_is_by_analogy": true}, {"formula": "LiDySe2", "space_group": "R-3m", "share_of_atoms": 0.333, "formation_energy_eV_per_atom": -1.963, "structure_is_from": "the Materials Project"}], "energy_above_that_mixture_meV_per_atom": 1}, "notes_on_the_results": {"notes": ["Through its 6 Se, each Li shares edges with 6 Li, 4 Sm and 2 Dy, and corners with 4 Sm and 2 Dy. Through its 6 Se, Sm shares edges with 6 Li, 3 Sm and 3 Dy, and corners with 6 Li. Through its 6 Se, Dy shares edges with 6 Li and 6 Sm, and corners with 6 Li.", "No moments survive from a start with parallel spins.", "The band gap is indirect, from Γ to the zone-boundary point k = (0, 1, 0). The least direct gap lies at the zone-boundary point k = (0.5, 0.5, −0.5). Here k is in the reciprocal axes of the conventional cell."]}, "run_times": {"relaxation_and_ground_state": ["The learned potential PET-OMat, first guess at the structure, which DFT may not use (12 atoms): 11 s on 4 vCPUs (AMD EPYC).", "Our DFT code, r²SCAN single point, 2 runs (12 atoms): 28 s (135 k-points) and 38 s (36 k-points, spin-polarised) on 4 vCPUs (Intel Xeon).", "Our DFT code, r²SCAN relaxation (12 atoms, 36 k-points, 6 steps): 23 s on 4 vCPUs (Intel Xeon).", "Our DFT code, r²SCAN single point with band energies (12 atoms, 36 k-points, bands at 65 k-points): 5 s on 16 vCPUs (AMD EPYC).", "Our DFT code, r²SCAN single point with band energies, 2 runs (12 atoms, 36 k-points): 22 s (bands at 32 k-points) and 28 s (bands at 15 k-points) on 4 vCPUs (Intel Xeon).", "Together these used 11 vCPU-minutes."]}}